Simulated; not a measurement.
{"formula": "C8H4Cu2IN5", "space_group": "C2/c", "property": "band gap", "method": {"name": "HSE06, without phonons or spin–orbit coupling, but for the values that name the coupling", "program": "dft", "known_error": "In our tests on 80 compounds of Cu or Ag, HSE06 missed the measured gap by 0.35 eV on average, and was usually too narrow."}, "notes": ["HSE06's band edges were sought on its k-mesh, at points where the ground state's bands lie at or near their edges, and where its own levels pointed to a narrower gap. So a place that symmetry doesn't fix is usually taken from those bands, and is only rough.", "The change that spin–orbit coupling makes to the gap is from HSE06 made self-consistent with it.", "Coordinates of k are in the reciprocal axes of the conventional cell.", "The remaining notes are on the crystal's structure and ground state.", "r²SCAN binds monovalent Cu in halides too weakly against divalent Cu and the metal, by 0.3 to 0.5 eV for each Cu atom in our tests against measurement. So it makes the real CuCl, CuBr and CuI unstable, and halides with less Cu too stable."], "caution": "The crystal's structure or ground state is in some doubt; see the notes after the results.", "values": {"band_gap_eV": 2.57, "gap_type": "indirect, but nearly direct", "valence_top_at": "near k = (0.33, 0, 0.39)", "conduction_bottom_at": "zone-boundary point k = (0.5, 0.5, 0)", "least_direct_gap_eV": 2.58, "least_direct_gap_at": "zone-boundary point k = (1, 0, 0)", "band_gap_with_spin_orbit_eV": 2.52, "gap_type_with_spin_orbit": "direct, or nearly so", "least_direct_gap_with_spin_orbit_eV": 2.52}, "structure": {"cell": {"a": 20.699, "b": 8.647, "c": 11.743, "beta": 110.87}, "sites": [["Cu", "8f", 0.1543, -0.003, 0.2318], ["Cu", "8f", 0.2488, 0.3317, 0.4077], ["C", "8f", 0.0182, 0.1441, 0.5848], ["C", "8f", 0.0405, 0.2411, 0.9595], ["C", "8f", 0.0512, 0.3402, 0.0591], ["C", "8f", 0.0877, 0.2362, 0.8991], ["C", "8f", 0.1092, 0.4343, 0.0958], ["C", "8f", 0.1458, 0.331, 0.937], ["C", "8f", 0.1562, 0.4305, 0.0359], ["C", "8f", 0.1932, 0.3275, 0.8704], ["N", "8f", 0.0656, 0.064, 0.6276], ["N", "8f", 0.1954, 0.2155, 0.7927], ["N", "8f", 0.2307, 0.1075, 0.2045], ["N", "8f", 0.2387, 0.4391, 0.8727], ["N", "8f", 0.2423, 0.2605, 0.7457], ["H", "8f", 0.0145, 0.342, 0.1057], ["H", "8f", 0.0786, 0.1587, 0.823], ["H", "8f", 0.1181, 0.5108, 0.1729], ["H", "8f", 0.2016, 0.504, 0.0661], ["I", "8f", 0.1364, 0.1875, 0.3998]], "relaxed_in": "r²SCAN+rVV10", "starting_structure": "a measured one from the Crystallography Open Database"}, "ground_state": {"method": "r²SCAN+rVV10", "program": "dft", "energy_above_hull_meV_per_atom": 275, "band_gap_eV": 1.53, "band_gap_with_spin_orbit_eV": 1.51, "magnetic_order": "none"}, "notes_on_the_results": {"notes": ["The remaining notes are on the crystal's structure and ground state.", "Its volume ends 5% smaller than in the measured structure from which it began."]}, "run_times": {"this_property": ["HSE06 single point with band energies, 2 runs (80 atoms): 1.7 min (9 k-points, bands at 6 k-points) and 3.1 min (6 k-points, bands at 3 k-points) on 32 vCPUs (Intel Xeon).", "HSE06+SOC single point with band energies (80 atoms, 6 k-points, bands at 3 k-points): 28 min on 32 vCPUs (Intel Xeon).", "Together these used 18 vCPU-hours."]}}